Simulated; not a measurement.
{"material": "P6₃/mmc C(0001) on Cmcm ZrGe₂(021)", "family": "joints between two conductors", "design": {"substrate": "ZrGe2", "film": "C P6_3/mmc", "fit": 1}, "method": "One abrupt interface between two stoichiometric slabs in vacuum, at 0 K, with the film strained to the substrate. Indices are on the axes of each space group's standard setting. Each crystal was relaxed beforehand in r²SCAN+rVV10 in VASP. The learned potential PET-MAD ranked its faces and endings, and with D3 chose the arrangement, and but for magnetic metals and some other magnets set the film's thinning and inner displacements and each slab's far face, which DFT holds as they are. r²SCAN+rVV10 in our DFT code (PAW, 480 eV, dipole correction) relaxed up to 6 Å on each side of the interface, and the same atoms of each slab alone, for up to three pairs of endings. The values are those of the pair with the highest work of separation less the cost of its two cuts, which is the potential's less what the bare slabs gain in DFT.", "check_against_measurements": {"summary": "The works were compared with published values for 30 pairs. The 6 pairs of solid elements, whose values rest on estimated surface energies, were 0.27 J/m² off (root mean square), but the 24 of a metal on a carbide, nitride or boride, mostly measured as liquid drops and then raised by 28% (the median by which the solid metals' calculated surface energies exceed their liquids' measured surface tensions), were 1.3 J/m² too high on average, and their differences hardly beat predicting none (1.15 against 1.26 J/m²). The work functions of 41 faces, nearly all of elements, were 0.31 eV off, and 0.11 eV too low on average. Works between other compounds, and the distance, are unchecked. About a fifth of the library was added after this comparison: most of its magnets, ordered alloys and semimetals, every crystal of over 24 atoms, and those with Pr, Nd or a noble gas.", "properties": {"work of separation": {"bar": "missed, with an error in a change of 1.18 J/m², against a bar of 0.45 and 1.44 for predicting no change", "least_change_taken_as_resolved": "1.45 J/m²"}, "contact potential": {"bar": "missed, with an error in a change of 0.41 eV, against a bar of 0.30 and 0.82 for predicting no change", "least_change_taken_as_resolved": "0.45 eV"}}}, "warnings": ["Nothing tests how far the two crystals would react in time, or whether this interface could be grown. Other faces, endings or oxygen contents can give very different values."], "caution": "Some of these results are doubtful; see the notes after them.", "substrate": {"formula": "ZrGe2", "space_group": "Cmcm", "lattice_lengths_A": [3.81, 15.131, 3.762], "face": "(021)", "cells_in_the_ending": 1, "outer_planes_before_relaxing": "Ge, Ge at 0.4 Å, Zr₂ at 1.2 Å, Ge at 2.1 Å", "on_the_relaxed_bare_face": "each element's outermost atom lies at a depth of 0.0 Å for Ge and 1.1 Å for Zr", "bare_work_function_eV": 4.75}, "film": {"formula": "C", "space_group": "P6_3/mmc", "lattice_lengths_A": [2.456, 2.456, 6.64], "face": "(0001)", "cells_in_the_ending": 1, "outer_planes_before_relaxing": "C₂, C₂ at 3.3 Å", "note": "The lattice lengths are the unstrained crystal's, and the bare levels the strained film's.", "bare_work_function_eV": 4.41}, "fit": "18 cells of C(0001) on 3 of ZrGe₂(021), with [1-100] along [1-12], in 96.6 Å² and 216 atoms; the film is strained by +3.0% and −0.3% in the plane and +0.3% along its normal", "values": {"work_of_separation_J_per_m2": 0.33, "shortest_distance_across_A": 3.3, "contact_potential_eV": -0.34}, "standard_errors": {"contact_potential_eV": 0.1}, "definitions": {"work_of_separation_J_per_m2": "The energy to part the interface into two relaxed slabs, with the film still strained.", "shortest_distance_across_A": "The shortest distance between an atom of the substrate and one of the film.", "contact_potential_eV": "The film's work function less the substrate's, on the bare faces that join.", "standard_errors": "Rough allowances for tied endings, a field in a slab, charge in r²SCAN's bands or a semimetal's gap on the k-mesh. They aren't statistical, and leave out the method's own error."}, "search": ["the learned potential PET-MAD, with D3's dispersion, relaxed 32 placings, and has a work of separation of 0.33 J/m² for this one", "ZrGe₂ ends, before relaxing and in one cell of its face, in Ge, Ge at 0.4 Å, Zr₂ at 1.2 Å, Ge at 2.1 Å", "C ends, before relaxing and in one cell of its face, in C₂, C₂ at 3.3 Å"], "other_endings": [], "bonding": "shortest distance across 3.30 Å (C–Ge, the film's atom first); contacts within 1.17 times their covalent radii and 0.7 Å of both atoms' shortest: none", "structure": {"cell_A": [[-1.905, 8.449, 0.0], [-11.43, 0.0, 0.0], [0.0, 0.0, 40.32]], "symbols": "Ge Ge Zr Zr Ge Ge Ge Ge Zr Zr Ge Ge Ge Ge Zr Zr Ge Ge Ge Ge Zr Zr Ge Ge Ge Ge Zr Zr Ge Ge Ge Ge Zr Zr Ge Ge Ge Ge Zr Zr Ge Ge Ge Ge Zr Zr Ge Ge Ge Ge Zr Zr Ge Ge Ge Ge Zr Zr Ge Ge Ge Ge Zr Zr Ge Ge Ge Ge Zr Zr Ge Ge C C C C C C C C C C C C C C C C C C C C C C C C C C C C C C C C C C C C C C C C C C C C C C C C C C C C C C C C C C C C C C C C C C C C C C C C C C C C C C C C C C C C C C C C C C C C C C C C C C C C C C C C C C C C C C C C C C C C C C C C C C C C C C C C C C C C C C C C C C C C C C C C", "substrate_atoms": 72, "positions_from_the_learned_potential_A": [[-5.71, 5.06, 7.05], [-5.71, 1.16, 7.37], [-3.81, 6.88, 8.2], [-3.81, 3.27, 8.38], [-3.81, 0.45, 8.95], [-5.72, 5.3, 9.53], [-5.72, 2.88, 10.34], [-3.81, 7.99, 10.8], [-3.81, 5.2, 11.55], [-3.81, 1.48, 11.79], [-5.72, 7.15, 12.48], [-5.72, 3.71, 12.87], [-5.72, 1.31, 13.78], [-3.81, 6.32, 14.17], [-3.81, 3.55, 14.86], [-5.72, 8.28, 15.1], [-5.71, 5.49, 15.85], [-5.72, 2.14, 16.3], [-3.81, 8.17, 17.11], [-3.81, 4.57, 17.73], [-3.81, 1.75, 18.25], [-5.72, 6.61, 18.42], [-5.72, 3.85, 19.31], [-7.62, 8.42, 19.58], [-1.9, 5.06, 7.05], [-1.9, 1.16, 7.37], [-11.43, 6.88, 8.2], [-11.43, 3.27, 8.38], [-11.43, 0.45, 8.95], [-1.91, 5.3, 9.53], [-1.91, 2.88, 10.34], [-11.43, 7.99, 10.8], [-11.43, 5.2, 11.55], [-11.43, 1.48, 11.79], [-1.9, 7.15, 12.48], [-1.9, 3.71, 12.87], [-1.9, 1.31, 13.78], [-11.43, 6.32, 14.17], [-11.43, 3.55, 14.86], [-1.91, 8.28, 15.1], [-1.9, 5.49, 15.85], [-1.91, 2.14, 16.3], [-11.43, 8.17, 17.11], [-11.43, 4.57, 17.73], [-11.43, 1.75, 18.25], [-1.91, 6.61, 18.43], [-1.9, 3.85, 19.31], [-3.81, 8.42, 19.58], [-9.52, 5.06, 7.05], [-9.52, 1.16, 7.37], [-7.62, 6.88, 8.2], [-7.62, 3.27, 8.38], [-7.62, 0.45, 8.95], [-9.53, 5.3, 9.53], [-9.53, 2.88, 10.34], [-7.62, 7.99, 10.8], [-7.62, 5.2, 11.55], [-7.62, 1.48, 11.79], [-9.52, 7.15, 12.48], [-9.52, 3.71, 12.87], [-9.52, 1.31, 13.78], [-7.62, 6.32, 14.17], [-7.62, 3.55, 14.86], [-9.53, 8.28, 15.1], [-9.52, 5.49, 15.85], [-9.52, 2.14, 16.3], [-7.62, 8.18, 17.11], [-7.62, 4.57, 17.73], [-7.62, 1.75, 18.27], [-9.52, 6.61, 18.42], [-9.52, 3.85, 19.31], [-11.43, 8.42, 19.58], [-9.91, 2.64, 33.27], [-9.59, 1.23, 33.27], [-9.94, 2.62, 29.74], [-8.57, 2.15, 29.74], [-9.88, 2.66, 26.24], [-9.55, 1.25, 26.25], [-9.9, 2.66, 22.83], [-8.53, 2.18, 22.82], [-7.47, 3.1, 33.27], [-7.15, 1.7, 33.27], [-7.51, 3.09, 29.74], [-6.14, 2.62, 29.74], [-7.44, 3.13, 26.25], [-7.12, 1.72, 26.25], [-7.46, 3.12, 22.81], [-6.09, 2.65, 22.81], [-8.21, 0.76, 33.27], [-9.8, 7.8, 33.27], [-8.25, 0.75, 29.74], [-6.88, 0.27, 29.74], [-8.18, 0.78, 26.24], [-9.77, 7.82, 26.24], [-8.2, 0.77, 22.84], [-6.83, 0.3, 22.84], [-10.86, 6.86, 33.27], [-10.54, 5.45, 33.27], [-10.89, 6.85, 29.74], [-9.52, 6.38, 29.74], [-10.83, 6.88, 26.25], [-10.51, 5.48, 26.25], [-10.85, 6.87, 22.85], [-9.48, 6.41, 22.84], [-5.04, 3.57, 33.27], [-4.72, 2.17, 33.27], [-5.07, 3.56, 29.74], [-3.7, 3.09, 29.74], [-5.0, 3.6, 26.25], [-4.69, 2.19, 26.24], [-5.03, 3.59, 22.82], [-3.66, 3.12, 22.82], [-5.78, 1.23, 33.27], [-7.36, 8.27, 33.27], [-5.81, 1.22, 29.74], [-4.44, 0.74, 29.74], [-5.75, 1.25, 26.25], [-7.33, 8.3, 26.24], [-5.77, 1.25, 22.83], [-4.39, 0.77, 22.85], [-8.43, 7.33, 33.27], [-8.1, 5.92, 33.27], [-8.46, 7.32, 29.74], [-7.09, 6.85, 29.74], [-8.39, 7.36, 26.25], [-8.07, 5.95, 26.25], [-8.42, 7.34, 22.85], [-7.05, 6.88, 22.85], [-9.17, 4.98, 33.27], [-8.85, 3.58, 33.27], [-9.2, 4.97, 29.74], [-7.83, 4.5, 29.74], [-9.13, 5.01, 26.25], [-8.81, 3.6, 26.24], [-9.16, 5.0, 22.82], [-7.79, 4.53, 22.81], [-2.6, 4.04, 33.27], [-2.28, 2.64, 33.27], [-2.64, 4.03, 29.74], [-1.27, 3.56, 29.74], [-2.57, 4.07, 26.25], [-2.25, 2.66, 26.24], [-2.59, 4.06, 22.83], [-1.22, 3.59, 22.83], [-3.35, 1.7, 33.27], [-3.02, 0.29, 33.27], [-3.38, 1.68, 29.74], [-2.01, 1.21, 29.74], [-3.31, 1.72, 26.25], [-2.99, 0.31, 26.25], [-3.33, 1.72, 22.84], [-1.96, 1.24, 22.86], [-5.99, 7.8, 33.27], [-5.67, 6.39, 33.27], [-6.03, 7.79, 29.74], [-4.65, 7.32, 29.74], [-5.96, 7.82, 26.25], [-5.64, 6.42, 26.25], [-5.98, 7.81, 22.85], [-4.61, 7.34, 22.85], [-6.73, 5.45, 33.27], [-6.41, 4.05, 33.27], [-6.77, 5.44, 29.74], [-5.39, 4.97, 29.74], [-6.7, 5.47, 26.24], [-6.38, 4.07, 26.25], [-6.73, 5.47, 22.83], [-5.36, 5.0, 22.82], [-0.91, 2.17, 33.27], [-0.59, 0.76, 33.27], [-0.95, 2.15, 29.74], [-11.0, 1.68, 29.74], [-0.88, 2.19, 26.24], [-0.55, 0.79, 26.25], [-0.9, 2.18, 22.85], [-10.96, 1.71, 22.85], [-3.56, 8.27, 33.27], [-3.24, 6.86, 33.27], [-3.59, 8.26, 29.74], [-2.22, 7.78, 29.74], [-3.52, 8.29, 26.25], [-3.2, 6.89, 26.25], [-3.55, 8.29, 22.85], [-2.18, 7.81, 22.85], [-4.3, 5.92, 33.27], [-3.98, 4.52, 33.27], [-4.33, 5.91, 29.74], [-2.96, 5.44, 29.74], [-4.26, 5.95, 26.25], [-3.94, 4.54, 26.25], [-4.29, 5.94, 22.82], [-2.92, 5.47, 22.83], [-10.65, 0.29, 33.27], [-12.23, 7.33, 33.27], [-10.68, 0.28, 29.74], [-11.22, 8.25, 29.74], [-10.61, 0.31, 26.25], [-12.2, 7.35, 26.25], [-10.64, 0.3, 22.85], [-11.17, 8.28, 22.86], [-1.86, 6.39, 33.27], [-1.54, 4.98, 33.27], [-1.9, 6.38, 29.74], [-11.96, 5.91, 29.74], [-1.83, 6.41, 26.24], [-1.51, 5.01, 26.25], [-1.85, 6.41, 22.83], [-11.91, 5.94, 22.83], [-11.6, 4.51, 33.27], [-11.28, 3.11, 33.27], [-11.63, 4.5, 29.74], [-10.26, 4.03, 29.74], [-11.57, 4.54, 26.25], [-11.25, 3.13, 26.24], [-11.59, 4.53, 22.82], [-10.22, 4.06, 22.82]], "relaxed_positions_A": [[-5.71, 5.06, 7.05], [-5.71, 1.16, 7.37], [-3.81, 6.88, 8.2], [-3.81, 3.27, 8.38], [-3.81, 0.45, 8.95], [-5.72, 5.3, 9.53], [-5.72, 2.88, 10.34], [-3.81, 7.99, 10.8], [-3.81, 5.2, 11.55], [-3.81, 1.48, 11.79], [-5.72, 7.15, 12.48], [-5.72, 3.71, 12.87], [-5.72, 1.31, 13.78], [-3.81, 6.32, 14.17], [-3.81, 3.54, 14.86], [-5.72, 8.28, 15.12], [-5.72, 5.49, 15.85], [-5.71, 2.14, 16.31], [-3.81, 8.19, 17.13], [-3.81, 4.59, 17.71], [-3.79, 1.74, 18.27], [-5.73, 6.61, 18.45], [-5.73, 3.87, 19.31], [-7.63, 8.43, 19.56], [-1.9, 5.06, 7.05], [-1.9, 1.16, 7.37], [-11.43, 6.88, 8.2], [-11.43, 3.27, 8.38], [-11.43, 0.45, 8.95], [-1.91, 5.3, 9.53], [-1.91, 2.88, 10.34], [-11.43, 7.99, 10.8], [-11.43, 5.2, 11.55], [-11.43, 1.48, 11.79], [-1.9, 7.15, 12.48], [-1.9, 3.71, 12.87], [-1.9, 1.31, 13.78], [-11.43, 6.32, 14.17], [-11.43, 3.54, 14.86], [-1.91, 8.28, 15.12], [-1.91, 5.49, 15.85], [-1.9, 2.14, 16.31], [-11.43, 8.19, 17.13], [-11.43, 4.59, 17.71], [-11.42, 1.74, 18.27], [-1.92, 6.61, 18.45], [-1.92, 3.87, 19.31], [-3.82, 8.42, 19.57], [-9.52, 5.06, 7.05], [-9.52, 1.16, 7.37], [-7.62, 6.88, 8.2], [-7.62, 3.27, 8.38], [-7.62, 0.45, 8.95], [-9.53, 5.3, 9.53], [-9.53, 2.88, 10.34], [-7.62, 7.99, 10.8], [-7.62, 5.2, 11.55], [-7.62, 1.48, 11.79], [-9.52, 7.15, 12.48], [-9.52, 3.71, 12.87], [-9.52, 1.31, 13.78], [-7.62, 6.32, 14.17], [-7.62, 3.54, 14.86], [-9.53, 8.28, 15.12], [-9.53, 5.49, 15.85], [-9.52, 2.14, 16.31], [-7.62, 8.19, 17.13], [-7.62, 4.59, 17.7], [-7.61, 1.75, 18.27], [-9.54, 6.61, 18.45], [-9.54, 3.87, 19.31], [-11.44, 8.42, 19.57], [-9.86, 2.74, 33.11], [-9.54, 1.34, 33.11], [-9.89, 2.73, 29.58], [-8.52, 2.26, 29.59], [-9.87, 2.63, 26.22], [-9.55, 1.23, 26.22], [-9.9, 2.68, 22.84], [-8.53, 2.2, 22.84], [-7.42, 3.21, 33.11], [-7.1, 1.81, 33.11], [-7.46, 3.2, 29.58], [-6.08, 2.73, 29.59], [-7.44, 3.1, 26.22], [-7.12, 1.7, 26.22], [-7.46, 3.14, 22.84], [-6.09, 2.67, 22.85], [-8.16, 0.87, 33.11], [-9.75, 7.91, 33.11], [-8.2, 0.86, 29.58], [-6.83, 0.38, 29.59], [-8.18, 0.75, 26.22], [-9.76, 7.8, 26.22], [-8.21, 0.8, 22.85], [-6.84, 0.32, 22.86], [-10.81, 6.97, 33.11], [-10.49, 5.56, 33.11], [-10.84, 6.96, 29.58], [-9.47, 6.49, 29.59], [-10.83, 6.86, 26.23], [-10.5, 5.46, 26.22], [-10.85, 6.9, 22.85], [-9.48, 6.42, 22.85], [-4.99, 3.68, 33.11], [-4.67, 2.28, 33.11], [-5.02, 3.67, 29.58], [-3.65, 3.2, 29.59], [-5.0, 3.57, 26.22], [-4.68, 2.17, 26.22], [-5.03, 3.62, 22.85], [-3.66, 3.14, 22.85], [-5.73, 1.34, 33.11], [-7.31, 8.38, 33.11], [-5.76, 1.32, 29.58], [-4.39, 0.85, 29.59], [-5.74, 1.23, 26.22], [-7.33, 8.27, 26.22], [-5.78, 1.26, 22.86], [-4.4, 0.79, 22.85], [-8.37, 7.44, 33.11], [-8.05, 6.03, 33.11], [-8.41, 7.43, 29.58], [-7.04, 6.95, 29.59], [-8.39, 7.33, 26.23], [-8.07, 5.92, 26.22], [-8.42, 7.37, 22.86], [-7.05, 6.89, 22.86], [-9.12, 5.09, 33.11], [-8.79, 3.69, 33.11], [-9.15, 5.08, 29.58], [-7.78, 4.61, 29.59], [-9.13, 4.98, 26.22], [-8.81, 3.57, 26.22], [-9.16, 5.02, 22.84], [-7.79, 4.55, 22.84], [-2.55, 4.15, 33.11], [-2.23, 2.75, 33.11], [-2.59, 4.14, 29.58], [-1.22, 3.67, 29.59], [-2.57, 4.04, 26.22], [-2.25, 2.64, 26.22], [-2.6, 4.08, 22.84], [-1.23, 3.61, 22.84], [-3.29, 1.81, 33.11], [-2.97, 0.4, 33.11], [-3.33, 1.79, 29.58], [-1.96, 1.32, 29.59], [-3.31, 1.69, 26.22], [-2.99, 0.29, 26.22], [-3.34, 1.73, 22.85], [-1.97, 1.26, 22.85], [-5.94, 7.91, 33.11], [-5.62, 6.5, 33.11], [-5.97, 7.9, 29.58], [-4.6, 7.42, 29.59], [-5.96, 7.8, 26.22], [-5.63, 6.39, 26.22], [-5.99, 7.83, 22.85], [-4.62, 7.36, 22.86], [-6.68, 5.56, 33.11], [-6.36, 4.15, 33.11], [-6.72, 5.55, 29.58], [-5.34, 5.08, 29.59], [-6.7, 5.45, 26.22], [-6.37, 4.04, 26.22], [-6.73, 5.49, 22.84], [-5.36, 5.02, 22.85], [-0.86, 2.27, 33.11], [-0.54, 0.87, 33.11], [-0.89, 2.26, 29.58], [-10.95, 1.79, 29.59], [-0.87, 2.17, 26.22], [-0.55, 0.76, 26.22], [-0.9, 2.2, 22.85], [-10.96, 1.73, 22.84], [-3.51, 8.38, 33.11], [-3.19, 6.97, 33.11], [-3.54, 8.37, 29.58], [-2.17, 7.89, 29.59], [-3.52, 8.27, 26.22], [-3.2, 6.86, 26.22], [-3.55, 8.31, 22.86], [-2.18, 7.83, 22.85], [-4.25, 6.03, 33.11], [-3.93, 4.62, 33.11], [-4.28, 6.02, 29.58], [-2.91, 5.55, 29.59], [-4.26, 5.92, 26.22], [-3.94, 4.52, 26.22], [-4.29, 5.96, 22.85], [-2.92, 5.48, 22.84], [-10.6, 0.4, 33.11], [-12.18, 7.44, 33.11], [-10.63, 0.39, 29.58], [-11.16, 8.36, 29.59], [-10.61, 0.29, 26.23], [-12.2, 7.33, 26.22], [-10.64, 0.33, 22.85], [-11.18, 8.3, 22.85], [-1.81, 6.5, 33.11], [-1.49, 5.09, 33.11], [-1.85, 6.49, 29.58], [-11.91, 6.02, 29.59], [-1.83, 6.39, 26.22], [-1.51, 4.99, 26.22], [-1.86, 6.43, 22.84], [-11.92, 5.95, 22.84], [-11.55, 4.62, 33.11], [-11.23, 3.22, 33.11], [-11.58, 4.61, 29.58], [-10.21, 4.14, 29.59], [-11.56, 4.52, 26.22], [-11.24, 3.11, 26.22], [-11.59, 4.55, 22.84], [-10.22, 4.08, 22.84]], "largest_force_eV_per_A": 0.16}, "notes_on_the_results": {"warnings": ["C has few states at its Fermi level, which its faces, strain or doping can therefore move, and it's calculated without spin–orbit coupling. On this k-mesh its slab shows a gap of 0.20 eV, within which that level is unsure, and the standard errors allow half of it."]}, "run_times": ["structure search with the learned potential PET-MAD and D3 (216 atoms): 840 s on 16 vCPUs (AMD EPYC).", "r²SCAN+rVV10 relaxation of a slab in our DFT code, 3 runs (72 to 216 atoms): 70 to 930 s each on 16 vCPUs (Intel Xeon).", "r²SCAN+rVV10 single point of a slab in our DFT code (216 atoms): 399 s on 60 vCPUs (AMD EPYC).", "r²SCAN+rVV10 single point of a slab in our DFT code, 2 runs (72 to 144 atoms): 243 to 474 s each on 16 vCPUs (Intel Xeon)."]}